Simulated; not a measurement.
{"formula": "Cu2SbF8", "space_group": "C2/m", "property": "relaxed structure and formation energy", "method": {"name": "r²SCAN", "program": "dft", "known_error": "On oxides and halides in our tests, it missed measured formation enthalpies by 0.07 eV per atom and volumes by 1% on average. Its competing phases and elements may have used any of our builds. Put on one zero, their energies agreed within 0.13 meV per atom in nine of ten, but about one magnetic run in fifty ended in another state."}, "notes": ["A learned potential took the relaxation's first steps, and DFT finished it. No distortion of lower symmetry was looked for, except any that an order of spins or orbitals brings, so the crystal may be unstable against one.", "The values with spin–orbit coupling rest on a further run, with no atom moved and the spins started along c. All the others leave it out.", "The hull is built from a list of measured and predicted phases of these elements, in the same method. Most of those were relaxed by a learned potential and then loosely by DFT, which in a few left the potential's cell as it was.", "In our tests the cohesive energies of 22 transition metals missed by 0.4 eV per atom on average, and a compound carries its elements' errors in proportion.", "The states at the Fermi level are averaged over about 0.1 eV.", "A label such as F1 counts that element's sites, in the structure's order.", "The formation energy is relative to fcc Cu, rhombohedral Sb and F₂ molecules.", "Our list of phases has no other structure of this formula, so none was compared.", "Without a U, r²SCAN can turn an insulating oxide or halide with moments into a metal.", "r²SCAN can give a metal moments that are too large, or that the real one lacks, and can choose the wrong order."], "caution": "Some of these results are doubtful; see the notes after them.", "structure": {"cell": {"a": 9.229, "b": 7.428, "c": 4.216, "beta": 90.41}, "sites": [["Cu", "4i", 0.387, 0, 0.7458], ["Sb", "2a", 0, 0, 0], ["F", "4i", 0.1717, 0, 0.7431], ["F", "4i", 0.4007, 0, 0.2489], ["F", "8j", 0.0892, 0.184, 0.2429]], "relaxed_in": "r²SCAN", "before_relaxation": {"source": "a calculated one from the Alexandria database", "space_group": "C2/m", "cell": {"a": 9.309, "b": 7.465, "c": 4.319, "beta": 90.52}, "sites": [["Cu", "4i", 0.3863, 0, 0.7448], ["Sb", "2a", 0, 0, 0], ["F", "4i", 0.1722, 0, 0.7418], ["F", "4i", 0.4026, 0, 0.2502], ["F", "8j", 0.091, 0.1857, 0.2402]]}}, "values": {"formation_energy_eV_per_atom": -2.044, "energy_above_hull_meV_per_atom": 83, "cohesive_energy_eV_per_atom": 3.62, "band_gap_eV": 0.0, "states_at_fermi_level_per_eV_per_atom": 0.16, "unenhanced_sommerfeld_coefficient_mJ_per_K2_per_mol_of_atoms": 0.38, "density_g_per_cm3": 4.61, "volume_Å3_per_atom": 13.14, "magnetic_order": "ferromagnetic", "kind_of_order_is_decided_in_this_method": false, "net_moment_μB_per_formula_unit": 1.0, "formation_energy_with_spin_orbit_eV_per_atom": -2.04, "band_gap_with_spin_orbit_eV": 0.0, "states_at_fermi_level_with_spin_orbit_per_eV_per_atom": 0.16, "dimensions_of_bonding": 3, "is_polar": false, "nearest_neighbours_Å": {"Sb–F": 1.89, "Cu–F": 1.96}, "neighbours": {"Cu": "6 F at 1.96 to 2.36 Å [CuF₆ octahedron, uneven bonds, angles 85 to 95°]", "Sb": "6 F (4 at 1.89 and 2 at 1.93 Å) [SbF₆ octahedron]", "F1": "1 Sb at 1.93 Å and 1 Cu at 1.99 Å (Sb–F–Cu 145°)", "F2": "3 Cu (1 at 1.96, 1 at 2.10 and 1 at 2.12 Å)", "F3": "1 Sb at 1.89 Å and 1 Cu at 2.36 Å (Sb–F–Cu 140°)"}, "shortest_distances_of_other_pairs_Å": {"Cu–Cu": 2.95, "Cu–Sb": 3.74}, "lowest_mixture_of_other_formulas": [{"formula": "CuF2", "space_group": "P2_1/c", "share_of_atoms": 0.455, "formation_energy_eV_per_atom": -1.833, "structure_is_from": "the Materials Project"}, {"formula": "Sb2F7", "space_group": "P2_1/m", "share_of_atoms": 0.273, "formation_energy_eV_per_atom": -2.489, "structure_is_from": "the Materials Project"}, {"formula": "CuSbF7", "space_group": "Imma", "share_of_atoms": 0.273, "formation_energy_eV_per_atom": -2.259, "structure_is_by_analogy": true}], "energy_above_that_mixture_meV_per_atom": 83}, "notes_on_the_results": {"notes": ["Through its 6 F, Cu shares edges with 2 Cu, and corners with 2 Cu (Cu–F–Cu 173°) and 3 Sb. Through its 6 F, Sb shares corners with 6 Cu.", "The magnetic order is undecided, since the lowest states are too close to rank with confidence.", "Its Fermi level lies about 0.5 eV above a gap of about 0.3 eV, with 1 electron between them for every 11 atoms."]}, "run_times": {"relaxation_and_ground_state": ["The learned potential PET-MAD, first guess at the structure, which DFT may not use (11 atoms): 14 s on 4 vCPUs (AMD EPYC).", "r²SCAN single point, 2 runs (11 atoms): 10 s (192 k-points, light settings) and 15 s (72 k-points, spin-polarised) on 4 vCPUs.", "r²SCAN single point, 16 runs (spin-polarised, light settings): from 7 s (11 atoms, 224 k-points) to 26 s (44 atoms, 48 k-points) on 16 vCPUs (AMD EPYC), summing to 3.1 min.", "r²SCAN relaxation, 5 runs (spin-polarised): from 16 s (11 atoms, 250 k-points, 5 steps) to 91 s (22 atoms, 360 k-points, 5 steps) on 16 vCPUs (AMD EPYC), summing to 3.0 min.", "r²SCAN single point with band energies, 2 runs (11 atoms, 720 k-points, spin-polarised): 18 s (bands at 10 k-points) and 33 s (bands at 438 k-points) on 16 vCPUs (AMD EPYC).", "r²SCAN single point with density of states (11 atoms, 128 k-points, 1,024-point k-mesh for the density of states, spin-polarised): 14 s on 16 vCPUs (AMD EPYC).", "r²SCAN+SOC single point with density of states (11 atoms, 128 k-points, 1,024-point k-mesh for the density of states): 46 s on 16 vCPUs (AMD EPYC).", "Together these used 2.2 vCPU-hours."]}}